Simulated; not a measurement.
{"material": "P-62m Pt₂Ge(10-10) on P6₃/mmc Tm(10-10)", "family": "joints between two conductors", "design": {"substrate": "Tm", "film": "Pt2Ge", "fit": 1}, "method": "One abrupt interface between two stoichiometric slabs in vacuum, at 0 K, with the film strained to the substrate. Indices are on the axes of each space group's standard setting. Each crystal was relaxed beforehand in r²SCAN+rVV10 in VASP. The learned potential PET-MAD ranked its faces and endings, and with D3 chose the arrangement, and but for magnetic metals and some other magnets set the film's thinning and inner displacements and each slab's far face, which DFT holds as they are. r²SCAN+rVV10 in our DFT code (PAW, 480 eV, dipole correction) relaxed up to 6 Å on each side of the interface, and the same atoms of each slab alone, for up to three pairs of endings. The values are those of the pair with the highest work of separation less the cost of its two cuts, which is the potential's less what the bare slabs gain in DFT.", "check_against_measurements": {"summary": "The works were compared with published values for 30 pairs. The 6 pairs of solid elements, whose values rest on estimated surface energies, were 0.27 J/m² off (root mean square), but the 24 of a metal on a carbide, nitride or boride, mostly measured as liquid drops and then raised by 28% (the median by which the solid metals' calculated surface energies exceed their liquids' measured surface tensions), were 1.3 J/m² too high on average, and their differences hardly beat predicting none (1.15 against 1.26 J/m²). The work functions of 41 faces, nearly all of elements, were 0.31 eV off, and 0.11 eV too low on average. Works between other compounds, and the distance, are unchecked. About a fifth of the library was added after this comparison: most of its magnets, ordered alloys and semimetals, every crystal of over 24 atoms, and those with Pr, Nd or a noble gas.", "properties": {"work of separation": {"bar": "missed, with an error in a change of 1.18 J/m², against a bar of 0.45 and 1.44 for predicting no change", "least_change_taken_as_resolved": "1.45 J/m²"}, "contact potential": {"bar": "missed, with an error in a change of 0.41 eV, against a bar of 0.30 and 0.82 for predicting no change", "least_change_taken_as_resolved": "0.45 eV"}}}, "known_limit": "Where our DFT code holds a lanthanide's 4f shell in the core, it uses pslibrary's PAW files with an added f projector. That projector was set by agreement with VASP, so a repeat in VASP isn't wholly independent.", "warnings": ["The 4f electrons of Tm are held in the core, as for a trivalent atom, by pslibrary's PAW files with an added f projector that was set by agreement with VASP.", "Nothing tests how far the two crystals would react in time, or whether this interface could be grown. Other faces, endings or oxygen contents can give very different values."], "caution": "Some of these results are doubtful; see the notes after them.", "substrate": {"formula": "Tm", "space_group": "P6_3/mmc", "lattice_lengths_A": [3.548, 3.548, 5.491], "face": "(10-10)", "cells_in_the_ending": 1, "outer_planes_before_relaxing": "Tm, Tm at 1.0 Å", "bare_work_function_eV": 3.59}, "film": {"formula": "Pt2Ge", "space_group": "P-62m", "lattice_lengths_A": [6.712, 6.712, 3.548], "face": "(10-10)", "cells_in_the_ending": 1, "outer_planes_before_relaxing": "PtGe, Pt at 0.6 Å, Pt₂Ge at 2.2 Å", "on_the_relaxed_bare_face": "each element's outermost atom lies at a depth of 0.0 Å for Ge and 0.1 Å for Pt", "note": "The lattice lengths are the unstrained crystal's, and the bare levels the strained film's.", "bare_work_function_eV": 5.2}, "fit": "6 cells of Pt₂Ge(10-10) on 7 of Tm(10-10), with [1-210] along [1-21-3], in 136.4 Å² and 164 atoms; the film is strained by −1.3% and −3.3% in the plane and +3.9% along its normal", "values": {"work_of_separation_J_per_m2": 4.55, "shortest_distance_across_A": 2.63, "contact_potential_eV": 1.61}, "standard_errors": {}, "definitions": {"work_of_separation_J_per_m2": "The energy to part the interface into two relaxed slabs, with the film still strained.", "shortest_distance_across_A": "The shortest distance between an atom of the substrate and one of the film.", "contact_potential_eV": "The film's work function less the substrate's, on the bare faces that join."}, "search": ["the learned potential PET-MAD, with D3's dispersion, relaxed 32 placings, and has a work of separation of 4.46 J/m² for this one", "Tm ends, before relaxing and in one cell of its face, in Tm, Tm at 1.0 Å", "Pt₂Ge ends, before relaxing and in one cell of its face, in PtGe, Pt at 0.6 Å, Pt₂Ge at 2.2 Å", "the potential has no spin, and was given Y in place of Tm"], "other_endings": [], "bonding": "shortest distance across 2.63 Å (Pt–Tm, the film's atom first); contacts within 1.17 times their covalent radii and 0.7 Å of both atoms' shortest: Pt–Tm 31.5 per nm² at 2.63–3.43 Å, Ge–Tm 12.5 per nm² at 2.89–3.50 Å", "structure": {"cell_A": [[3.548, 5.491, 0.0], [-17.739, 10.983, 0.0], [0.0, 0.0, 38.4]], "symbols": "Tm Tm Tm Tm Tm Tm Tm Tm Tm Tm Tm Tm Tm Tm Tm Tm Tm Tm Tm Tm Tm Tm Tm Tm Tm Tm Tm Tm Tm Tm Tm Tm Tm Tm Tm Tm Tm Tm Tm Tm Tm Tm Tm Tm Tm Tm Tm Tm Tm Tm Tm Tm Tm Tm Tm Tm Pt Ge Pt Pt Pt Ge Pt Ge Pt Pt Ge Pt Pt Pt Ge Pt Ge Pt Pt Ge Pt Pt Pt Ge Pt Ge Pt Pt Ge Pt Pt Pt Ge Pt Ge Pt Pt Ge Pt Pt Pt Ge Pt Ge Pt Pt Ge Pt Pt Pt Ge Pt Ge Pt Pt Ge Pt Pt Pt Ge Pt Ge Pt Pt Ge Pt Pt Pt Ge Pt Ge Pt Pt Ge Pt Pt Pt Ge Pt Ge Pt Pt Ge Pt Pt Pt Ge Pt Ge Pt Pt Ge Pt Pt Pt Ge Pt Ge Pt Pt Ge Pt Pt Pt Ge Pt Ge Pt", "substrate_atoms": 56, "positions_from_the_learned_potential_A": [[-12.43, 15.1, 7.64], [-14.2, 12.35, 8.79], [-14.2, 9.61, 10.77], [-12.42, 12.35, 11.87], [-12.43, 15.06, 14.03], [-14.28, 12.43, 15.28], [-14.39, 9.53, 17.13], [-12.47, 12.19, 18.35], [-12.43, 9.61, 7.64], [-10.66, 12.35, 8.79], [-10.65, 9.61, 10.77], [-8.87, 12.35, 11.87], [-12.5, 9.58, 14.07], [-10.64, 12.18, 15.23], [-10.9, 9.23, 17.58], [-9.08, 12.04, 18.63], [-5.33, 9.61, 7.64], [-7.11, 6.86, 8.79], [-3.55, 9.61, 10.77], [-5.33, 6.86, 11.87], [-5.35, 9.58, 13.92], [-7.14, 6.84, 14.93], [-3.79, 9.83, 17.2], [-5.26, 6.99, 18.04], [-8.88, 9.61, 7.64], [-10.66, 6.86, 8.79], [-7.1, 9.61, 10.77], [-8.87, 6.86, 11.87], [-8.93, 9.59, 13.9], [-10.65, 6.83, 15.06], [-7.4, 9.45, 17.02], [-8.28, 6.43, 19.87], [-5.33, 4.12, 7.64], [-3.56, 6.86, 8.79], [-3.55, 4.12, 10.77], [-1.78, 6.86, 11.87], [-5.27, 4.17, 14.06], [-3.47, 6.97, 15.04], [-3.32, 4.36, 17.37], [-1.61, 7.26, 18.21], [1.76, 4.12, 7.64], [-0.01, 1.37, 8.79], [-14.2, 15.1, 10.77], [-15.97, 12.35, 11.87], [1.79, 4.13, 13.94], [-0.01, 1.31, 15.17], [-14.22, 15.24, 17.59], [-15.56, 12.31, 19.64], [-1.79, 4.12, 7.64], [-0.01, 6.86, 8.79], [-0.01, 4.12, 10.77], [-1.78, 1.37, 11.87], [-1.7, 4.19, 13.99], [0.12, 6.98, 15.1], [0.23, 4.15, 17.07], [-1.62, 1.67, 19.05], [-0.77, 4.64, 30.72], [-3.2, 4.05, 30.76], [-1.01, 7.47, 30.37], [-2.03, 2.66, 28.97], [-2.3, 5.46, 28.54], [0.18, 6.11, 28.64], [-0.74, 7.9, 26.96], [-2.95, 4.33, 26.53], [-0.45, 5.1, 26.37], [-2.18, 2.38, 25.08], [-1.31, 7.04, 24.76], [-2.17, 4.91, 23.99], [0.27, 4.95, 21.96], [-3.87, 2.88, 22.93], [-1.59, 3.42, 21.94], [-3.31, 6.09, 19.98], [-1.05, 6.8, 21.11], [-3.45, 3.29, 20.15], [-3.72, 6.47, 30.72], [-6.15, 5.88, 30.76], [-3.97, 9.3, 30.37], [-4.99, 4.49, 28.97], [-5.26, 7.29, 28.54], [-2.78, 7.94, 28.64], [-3.7, 9.73, 26.96], [-5.91, 6.17, 26.53], [-3.41, 6.93, 26.37], [-5.0, 4.44, 24.98], [-3.82, 9.08, 24.53], [-5.3, 7.2, 24.27], [-2.95, 7.33, 22.66], [-6.81, 4.64, 22.33], [-4.39, 5.31, 22.63], [-5.65, 6.94, 21.03], [-3.83, 8.66, 20.4], [-5.65, 4.62, 19.37], [-6.68, 8.3, 30.72], [-9.11, 7.71, 30.76], [-6.93, 11.13, 30.37], [-7.94, 6.32, 28.97], [-8.21, 9.12, 28.54], [-5.74, 9.77, 28.64], [-6.65, 11.56, 26.96], [-8.87, 8.0, 26.53], [-6.36, 8.76, 26.37], [-7.9, 6.12, 24.91], [-6.7, 10.71, 24.65], [-8.35, 9.01, 24.25], [-6.02, 9.38, 22.49], [-9.71, 6.67, 22.7], [-7.33, 7.24, 22.74], [-8.77, 9.33, 19.47], [-7.34, 10.84, 20.91], [-6.0, 9.32, 19.41], [-9.64, 10.13, 30.72], [-12.07, 9.54, 30.76], [-9.88, 12.96, 30.37], [-10.9, 8.15, 28.97], [-11.17, 10.95, 28.54], [-8.69, 11.6, 28.64], [-9.61, 13.39, 26.96], [-11.82, 9.83, 26.53], [-9.32, 10.59, 26.37], [-10.94, 7.93, 25.0], [-9.65, 12.39, 24.7], [-11.38, 10.57, 24.22], [-9.14, 11.17, 22.5], [-12.67, 8.52, 22.7], [-10.28, 9.06, 22.53], [-11.07, 10.64, 20.24], [-10.61, 12.85, 21.18], [-10.85, 7.83, 20.35], [-12.59, 11.96, 30.72], [-15.02, 11.37, 30.76], [-12.84, 14.79, 30.37], [-13.86, 9.98, 28.97], [-14.13, 12.78, 28.54], [-11.65, 13.43, 28.64], [-12.57, 15.22, 26.96], [-14.78, 11.66, 26.53], [-12.28, 12.42, 26.37], [-13.98, 9.85, 25.04], [-13.32, 14.63, 24.68], [-14.45, 12.53, 24.15], [-11.7, 13.16, 23.62], [-15.96, 9.95, 22.33], [-13.57, 10.79, 22.6], [-13.09, 12.69, 21.14], [-12.35, 14.79, 19.81], [-13.3, 9.2, 19.64], [-15.55, 13.8, 30.72], [-0.24, 2.22, 30.76], [1.94, 5.64, 30.37], [-16.81, 11.81, 28.97], [0.66, 3.63, 28.54], [-14.61, 15.26, 28.64], [2.22, 6.07, 26.96], [0.0, 2.5, 26.53], [-15.23, 14.25, 26.37], [-16.99, 11.57, 24.94], [1.59, 5.31, 24.69], [0.39, 3.28, 24.18], [-15.25, 14.15, 21.91], [-1.3, 1.15, 22.69], [-16.62, 12.32, 22.57], [-1.05, 4.6, 19.42], [1.41, 4.19, 19.8], [-14.23, 16.4, 20.51]], "relaxed_positions_A": [[-12.43, 15.1, 7.64], [-14.2, 12.35, 8.79], [-14.2, 9.61, 10.77], [-12.42, 12.35, 11.87], [-12.43, 15.06, 13.93], [-14.3, 12.45, 15.17], [-14.39, 9.53, 16.97], [-12.47, 12.27, 18.16], [-12.43, 9.61, 7.64], [-10.66, 12.35, 8.79], [-10.65, 9.61, 10.77], [-8.87, 12.35, 11.87], [-12.48, 9.57, 14.03], [-10.62, 12.19, 15.11], [-10.99, 9.32, 17.46], [-9.12, 12.04, 18.39], [-5.33, 9.61, 7.64], [-7.11, 6.86, 8.79], [-3.55, 9.61, 10.77], [-5.33, 6.86, 11.87], [-5.37, 9.59, 13.84], [-7.05, 6.79, 14.72], [-3.85, 9.85, 17.04], [-5.29, 6.98, 17.83], [-8.88, 9.61, 7.64], [-10.66, 6.86, 8.79], [-7.1, 9.61, 10.77], [-8.87, 6.86, 11.87], [-8.91, 9.6, 13.82], [-10.62, 6.83, 14.98], [-7.53, 9.23, 16.85], [-8.3, 6.48, 19.57], [-5.33, 4.12, 7.64], [-3.56, 6.86, 8.79], [-3.55, 4.12, 10.77], [-1.78, 6.86, 11.87], [-5.26, 4.14, 13.97], [-3.5, 6.99, 14.87], [-3.37, 4.34, 17.2], [-1.66, 7.21, 17.99], [1.76, 4.12, 7.64], [-0.01, 1.37, 8.79], [-14.2, 15.1, 10.77], [-15.97, 12.35, 11.87], [1.78, 4.1, 13.82], [-0.04, 1.28, 14.93], [-14.21, 15.25, 17.42], [-15.53, 12.37, 19.45], [-1.79, 4.12, 7.64], [-0.01, 6.86, 8.79], [-0.01, 4.12, 10.77], [-1.78, 1.37, 11.87], [-1.72, 4.16, 13.91], [0.11, 6.91, 14.92], [0.23, 4.09, 16.86], [-1.62, 1.67, 18.7], [-0.76, 4.68, 30.44], [-3.19, 4.09, 30.48], [-1.01, 7.51, 30.08], [-2.03, 2.7, 28.68], [-2.3, 5.5, 28.26], [0.18, 6.15, 28.36], [-0.74, 7.94, 26.68], [-2.95, 4.38, 26.25], [-0.45, 5.14, 26.09], [-2.23, 2.38, 24.77], [-1.28, 7.08, 24.47], [-2.23, 4.96, 23.79], [0.24, 4.91, 21.62], [-3.9, 2.91, 22.58], [-1.62, 3.36, 21.7], [-3.36, 6.02, 19.69], [-1.12, 6.74, 20.85], [-3.46, 3.17, 19.82], [-3.72, 6.51, 30.44], [-6.15, 5.92, 30.48], [-3.97, 9.34, 30.08], [-4.99, 4.53, 28.68], [-5.25, 7.33, 28.26], [-2.78, 7.98, 28.36], [-3.69, 9.77, 26.68], [-5.91, 6.21, 26.25], [-3.4, 6.97, 26.09], [-5.03, 4.44, 24.72], [-3.86, 9.09, 24.29], [-5.33, 7.22, 23.99], [-2.99, 7.34, 22.39], [-6.84, 4.67, 22.1], [-4.42, 5.32, 22.37], [-5.71, 6.92, 20.7], [-3.88, 8.64, 20.21], [-5.7, 4.56, 19.1], [-6.68, 8.35, 30.44], [-9.11, 7.75, 30.48], [-6.93, 11.17, 30.08], [-7.94, 6.36, 28.68], [-8.21, 9.16, 28.26], [-5.73, 9.81, 28.36], [-6.65, 11.6, 26.68], [-8.86, 8.04, 26.25], [-6.36, 8.8, 26.09], [-7.94, 6.17, 24.67], [-6.71, 10.72, 24.37], [-8.33, 9.01, 23.99], [-6.08, 9.34, 22.12], [-9.77, 6.64, 22.4], [-7.39, 7.22, 22.44], [-8.8, 9.36, 19.26], [-7.35, 10.9, 20.57], [-5.99, 9.35, 19.11], [-9.63, 10.18, 30.44], [-12.06, 9.58, 30.48], [-9.88, 13.0, 30.08], [-10.9, 8.19, 28.68], [-11.17, 10.99, 28.26], [-8.69, 11.65, 28.36], [-9.61, 13.43, 26.68], [-11.82, 9.87, 26.25], [-9.32, 10.63, 26.09], [-10.95, 7.99, 24.71], [-9.62, 12.41, 24.41], [-11.41, 10.66, 23.91], [-9.14, 11.15, 22.21], [-12.65, 8.52, 22.38], [-10.25, 9.04, 22.31], [-11.13, 10.66, 20.05], [-10.62, 12.87, 20.91], [-10.89, 7.87, 20.03], [-12.59, 12.01, 30.44], [-15.02, 11.41, 30.48], [-12.84, 14.83, 30.08], [-13.86, 10.02, 28.68], [-14.12, 12.82, 28.26], [-11.65, 13.48, 28.36], [-12.56, 15.26, 26.68], [-14.78, 11.7, 26.25], [-12.27, 12.46, 26.09], [-13.94, 9.92, 24.8], [-13.36, 14.72, 24.38], [-14.39, 12.58, 23.86], [-11.65, 13.29, 23.37], [-16.02, 10.06, 22.1], [-13.59, 10.79, 22.3], [-13.1, 12.75, 20.88], [-12.35, 14.87, 19.59], [-13.28, 9.22, 19.4], [-15.55, 13.84, 30.44], [-0.24, 2.26, 30.48], [1.94, 5.68, 30.08], [-16.81, 11.85, 28.68], [0.66, 3.67, 28.26], [-14.6, 15.31, 28.36], [2.22, 6.11, 26.68], [0.0, 2.55, 26.25], [-15.23, 14.29, 26.09], [-16.94, 11.66, 24.69], [1.57, 5.31, 24.44], [0.29, 3.34, 23.91], [-15.21, 14.2, 21.65], [-1.34, 1.07, 22.41], [-16.67, 12.44, 22.31], [-1.1, 4.54, 19.12], [1.43, 4.23, 19.51], [-14.22, 16.52, 20.22]], "largest_force_eV_per_A": 0.04}, "notes_on_the_results": {"warnings": ["The joined cell has rearranged, moving an atom of Tm in Tm by 1.6 Å and an atom of Pt in Pt₂Ge by 2.9 Å, and another search could end elsewhere.", "The crystals have begun to react or mix, and the values include that. These atoms have lost at least half of their shortest bonds to their own crystal, and are bonded to the other: 1 Tm of Tm (from Tm to Pt) and 1 Pt of Pt₂Ge (from Ge to Tm)."]}, "run_times": ["structure search with the learned potential PET-MAD and D3 (164 atoms): 556 s on 16 vCPUs (AMD EPYC).", "r²SCAN+rVV10 relaxation of a slab in our DFT code, 3 runs (56 to 164 atoms): 289 to 3,025 s each on 16 vCPUs (AMD EPYC).", "r²SCAN+rVV10 single point of a slab in our DFT code (164 atoms): 334 s on 60 vCPUs (Intel Xeon).", "r²SCAN+rVV10 single point of a slab in our DFT code, 2 runs (56 to 108 atoms): 262 to 292 s each on 16 vCPUs (Intel Xeon)."]}